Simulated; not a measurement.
{"series": "Nb on Si's site in Si, at each charge, as a scatterer of heat", "what_changes": "the charge", "about": "These values are gathered from the members' own records, and the series may have further members that aren't given here. A pair of members is compared in the methods that have both. The methods disagree on it if two put it in opposite orders, each by more than any stated margin, and it's otherwise too close to tell if one is within that margin. Signs are counted likewise. A percentage is null where the mean size is within the margin. Agreement between methods doesn't show that they're right.", "quantities": [{"quantity": "the thermal resistivity that 1e20 defects per cm³ add at 300 K, in m K/kW", "methods_and_checks": ["Each value is from VASP's force constants in that method, our T-matrix for one defect, and phono3py's Boltzmann equation, with our own sum over the three lowest branches. HSE06 and PBEsol take part of their force constants from r²SCAN, so the three aren't independent. Scattering by free carriers is left out, and for dopants that give them the measured added resistivity is typically four times r²SCAN's. For other impurities r²SCAN's is typically off by a factor of 1.6, either way. Both missed our pass mark of 1.5. Defects nearly always lower the conductivity, so the tally of signs says little here."], "members": [{"member": "a charge of +1", "note": "In r²SCAN the guest has moved 0.9 Å off the site of the Si that it replaces, so it isn't a plain substitution.", "r²SCAN": 10.3, "HSE06": 9.92, "PBEsol": 11.3}, {"member": "a charge of −1", "r²SCAN": 9.19, "HSE06": 9.13, "PBEsol": 11.2}], "agreement": {"all methods": {"on_each_member's_sign": {"agree": 2, "disagree": 0}, "on_each_pair's_order": {"agree": 1, "disagree": 0}}, "HSE06 against r²SCAN": {"on_each_member's_sign": {"agree": 2, "disagree": 0}, "on_each_pair's_order": {"agree": 1, "disagree": 0}, "mean_difference": -0.22, "mean_absolute_difference_as_percent_of_the_mean_size": 2.3, "mean_absolute_difference_in_changes_between_members_as_percent_of_their_mean_size": 28.8}, "PBEsol against r²SCAN": {"on_each_member's_sign": {"agree": 2, "disagree": 0}, "on_each_pair's_order": {"agree": 1, "disagree": 0}, "mean_difference": 1.5, "mean_absolute_difference_as_percent_of_the_mean_size": 15.4, "mean_absolute_difference_in_changes_between_members_as_percent_of_their_mean_size": 91.0}}}, {"quantity": "the fall in the conductivity, as a mean over directions, at 300 K with 1e20 defects per cm³, in per cent", "methods_and_checks": ["Each value is from VASP's force constants in that method, our T-matrix for one defect, and phono3py's Boltzmann equation, with our own sum over the three lowest branches. HSE06 and PBEsol take part of their force constants from r²SCAN, so the three aren't independent. Scattering by free carriers is left out, and for dopants that give them the measured added resistivity is typically four times r²SCAN's. For other impurities r²SCAN's is typically off by a factor of 1.6, either way. Both missed our pass mark of 1.5. Defects nearly always lower the conductivity, so the tally of signs says little here."], "members": [{"member": "a charge of +1", "note": "In r²SCAN the guest has moved 0.9 Å off the site of the Si that it replaces, so it isn't a plain substitution.", "r²SCAN": 62.2, "HSE06": 62.4, "PBEsol": 59.0}, {"member": "a charge of −1", "r²SCAN": 59.3, "HSE06": 60.5, "PBEsol": 58.7}], "agreement": {"margin": 1.0, "all methods": {"on_each_member's_sign": {"agree": 2, "disagree": 0}, "on_each_pair's_order": {"agree": 0, "disagree": 0, "too_close_to_tell": 1}}, "HSE06 against r²SCAN": {"on_each_member's_sign": {"agree": 2, "disagree": 0}, "on_each_pair's_order": {"agree": 1, "disagree": 0}, "mean_difference": 0.7, "mean_absolute_difference_as_percent_of_the_mean_size": 1.2, "mean_absolute_difference_in_changes_between_members_as_percent_of_their_mean_size": 34.5}, "PBEsol against r²SCAN": {"on_each_member's_sign": {"agree": 2, "disagree": 0}, "on_each_pair's_order": {"agree": 0, "disagree": 0, "too_close_to_tell": 1}, "mean_difference": -1.9, "mean_absolute_difference_as_percent_of_the_mean_size": 3.1, "mean_absolute_difference_in_changes_between_members_as_percent_of_their_mean_size": 89.7}}}, {"quantity": "the guest's mean stiffness against being moved alone, as a change in per cent from that of the atom that it replaces", "methods_and_checks": ["Each value is from VASP's force constants in that method, our T-matrix for one defect, and phono3py's Boltzmann equation, with our own sum over the three lowest branches. HSE06 and PBEsol take part of their force constants from r²SCAN, so the three aren't independent. Scattering by free carriers is left out, and for dopants that give them the measured added resistivity is typically four times r²SCAN's. For other impurities r²SCAN's is typically off by a factor of 1.6, either way. Both missed our pass mark of 1.5."], "members": [{"member": "a charge of +1", "note": "In r²SCAN the guest has moved 0.9 Å off the site of the Si that it replaces, so it isn't a plain substitution.", "r²SCAN": 0.0, "HSE06": -1.0, "PBEsol": 2.0}, {"member": "a charge of −1", "r²SCAN": -1.0, "HSE06": -3.0, "PBEsol": 0.0}], "agreement": {"margin": 2.0, "all methods": {"on_each_member's_sign": {"agree": 0, "disagree": 0, "too_close_to_tell": 2}, "on_each_pair's_order": {"agree": 0, "disagree": 0, "too_close_to_tell": 1}}, "HSE06 against r²SCAN": {"on_each_member's_sign": {"agree": 0, "disagree": 0, "too_close_to_tell": 2}, "on_each_pair's_order": {"agree": 0, "disagree": 0, "too_close_to_tell": 1}, "mean_difference": -1.5, "mean_absolute_difference_as_percent_of_the_mean_size": null, "mean_absolute_difference_in_changes_between_members_as_percent_of_their_mean_size": null}, "PBEsol against r²SCAN": {"on_each_member's_sign": {"agree": 0, "disagree": 0, "too_close_to_tell": 2}, "on_each_pair's_order": {"agree": 0, "disagree": 0, "too_close_to_tell": 1}, "mean_difference": 1.5, "mean_absolute_difference_as_percent_of_the_mean_size": null, "mean_absolute_difference_in_changes_between_members_as_percent_of_their_mean_size": null}}}]}